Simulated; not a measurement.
{"material": "amorphous SiO₂/largely crystalline HfO₂ with an oxide layer of Dy, at 3.6×10¹⁴ cations/cm²", "family": "thinner and thicker dipole layers between amorphous silica and largely crystalline hafnia", "design": {"dopant": "Dy", "codopant": null, "share": 50, "cations": 4}, "added_cations_1e14_per_cm2": {"Dy": 3.63}, "method": "Learned potentials made this structure. NEP89 quenched the two films, and PET-MAD relaxed them, and then, with every mass set to 25 u, melted the middle of the stack at 5000 K, held it at 3200 K for 4.5 ps, cooled it to 1400 K in 9 ps and then to 100 K, and relaxed it. r²SCAN in our DFT code at 500 eV (PAW, Γ point, dipole correction) then relaxed it for up to 12 steps, towards 0.12 eV/Å. Atoms tagged 0 stayed where the potentials put them, and those tagged 2 moved as one body. The undoped stacks' and crystalline oxides' values were calculated beforehand in our DFT code, with the same PAW files. A threshold shift is the vacuum step of a blank, which is the same stack with a layer of HfO₂, less this stack's. The learned potential is poor for open 4f shells, so it melted Y in place of Dy, and only the DFT relaxation tells the two apart. There Dy is trivalent, with its 4f electrons held in the core, so their levels are left out of the gap. The blank's layer has as many cations as this one. What HSE06 adds to the blank is taken from a blank with eight. No cell was tested for whether bonds still join the silica to the hafnia.", "check_against_measurements": "At this dose the method failed its check. With La, Al and Y, mean shifts from the blank were 0.165 V off, where predicting no shift gives 0.166, though the three came out in the measured order. From the stack with no layer, which wasn't the check's zero, they were 0.05 V off. The measured values were interpolated or scaled from other doses, and the other elements and quantities are unchecked at this one. Measured with Dy alone, in other stacks: about −0.25 V from a 1 nm cap, of which an unknown share reached the interface (Van Elshocht et al., Journal of Vacuum Science and Technology B 27, 209, 2009).", "limits": "There is no silicon channel, gate metal or fixed charge, and the layer was put at the interface by hand. The potentials have no explicit long-range electrostatics. PET-MAD's energies favour large dipoles more than r²SCAN's do, so it probably exaggerates differences between layers. The slab's free faces can set its gap. The melt's height is fixed by an assumed volume for each oxide, which the added thickness mostly repeats.", "note": "This is one small glass. Its step scatters from glass to glass by 0.6 to 1.2 V, depending on the layer, so only the mean of many is a prediction. A state's shares are as our DFT code divides it among the atoms, and another division would give other shares.", "caution": "Some of these results are doubtful; see the notes after them.", "zero_of_the_shifts": "The blank only adds HfO₂ to HfO₂, which should shift nothing, yet its vacuum step lies 0.21 ± 0.05 V from that of the stack with no layer, for an unknown cause. So the zero of these shifts is unsure by about that much, and those from the blank were mostly more negative than the measured ones. This layer's mean shift is negative from the blank and positive from the stack with no layer, so the calculation doesn't show which way it moves a threshold.", "threshold_shift_of_all_cells_V": {"mean": -0.096, "standard_error": 0.072, "cells": 127, "mean_from_the_stack_with_no_layer": 0.116}, "r2SCAN": {"vacuum_step_hafnia_less_silica_eV": -1.741, "slab_gap_eV": 4.28, "highest_filled_state_shares": {"Si": 0.0, "O": 0.96, "Hf": 0.03, "Dy": 0.01}, "lowest_empty_state_shares": {"Si": 0.0, "O": 0.47, "Hf": 0.41, "Dy": 0.12}, "threshold_shift_V": 0.3, "largest_force_left_eV_per_angstrom": 0.12, "dopants": {"Dy": {"effective_coordination_number": 5.41, "oxygen_bond_angstrom": 2.288, "share_of_its_oxygens_on_Si": 0.43, "share_of_its_oxygens_on_Hf": 0.81}}, "Si_O_Si_bridges": 41, "oxygens_on_one_Si": 14, "O_O_bonds": 0}, "structure_from_the_learned_potentials": {"cell_angstrom": [10.5, 10.5, 28.0], "elements": "Si Si Si O O Si O Si O O O O O Si O Si O Si O O O Si O O Si O O O O O Si Si Si O Si Si O Si O O O O Si O Si O O O O O Si Si O O O Si Si O O O Si O O Si O O O O O O O O O O Hf O Hf Hf Hf O O Hf O O O O O O Hf Hf O Hf Hf O O Hf Hf O O Hf Hf Hf O O O Hf O Hf O Hf Hf O O O O O Hf O O Hf O O O O O O O O O O Hf O O O O O Hf O O Hf O O O Hf O O O Dy Dy O Dy O Dy O", "tags": "0111111110000101010111011111001000110011111001111100000000010000100101112111222211211221122121221212212121112212111211221111212112112221212222211111111111", "positions_angstrom": [[6.223, 4.49, 6.592], [6.309, 4.507, 9.708], [8.426, 2.495, 10.814], [5.291, 4.194, 15.048], [8.418, 8.158, 12.593], [0.783, 5.871, 10.791], [0.839, 5.074, 9.391], [9.951, 8.118, 12.078], [0.467, 7.832, 13.304], [4.187, 0.811, 5.941], [7.568, 8.087, 6.043], [6.368, 3.982, 8.12], [7.666, 4.291, 5.844], [3.279, 7.585, 11.533], [9.73, 7.758, 7.524], [4.207, 3.797, 11.777], [4.166, 2.169, 8.136], [9.233, 2.374, 13.922], [9.373, 4.705, 7.778], [8.864, 2.469, 12.354], [1.666, 0.764, 10.368], [2.886, 1.25, 11.354], [4.89, 8.663, 6.396], [10.458, 9.529, 11.371], [7.79, 7.635, 14.037], [6.685, 6.059, 10.102], [6.283, 7.114, 13.956], [6.626, 9.102, 10.54], [3.679, 10.112, 8.235], [10.27, 10.38, 7.252], [7.274, 10.265, 9.548], [9.988, 9.17, 8.266], [6.169, 7.696, 6.852], [6.127, 0.39, 8.417], [6.111, 7.609, 10.028], [4.546, 2.897, 14.353], [9.416, 6.224, 5.495], [9.2, 7.764, 5.99], [9.658, 3.048, 9.927], [0.436, 4.826, 11.951], [0.701, 8.712, 15.644], [10.167, 7.049, 10.846], [1.258, 9.695, 10.378], [8.571, 9.499, 8.943], [10.389, 3.931, 8.791], [4.642, 7.476, 10.688], [7.852, 1.036, 10.373], [7.25, 3.566, 10.59], [2.286, 6.425, 11.013], [9.149, 0.816, 14.375], [9.216, 4.729, 6.148], [3.746, 9.859, 6.615], [6.428, 7.874, 8.476], [5.076, 3.48, 5.986], [2.205, 9.547, 6.074], [0.645, 10.102, 5.919], [0.906, 2.618, 6.249], [0.977, 9.071, 8.886], [0.717, 1.18, 5.447], [4.826, 4.238, 10.37], [3.995, 2.358, 6.515], [5.842, 6.102, 6.554], [2.51, 2.918, 6.123], [4.596, 0.791, 8.898], [4.274, 0.966, 10.483], [0.59, 2.769, 7.869], [10.373, 3.712, 5.572], [2.493, 8.953, 11.123], [10.183, 8.895, 5.224], [3.464, 7.745, 13.155], [5.066, 1.608, 15.149], [3.669, 4.975, 12.769], [9.848, 4.591, 20.954], [6.989, 5.56, 16.764], [0.042, 6.725, 15.362], [9.867, 6.967, 17.406], [1.099, 0.456, 21.247], [6.348, 8.364, 22.344], [2.844, 3.118, 22.346], [6.348, 9.838, 20.955], [8.239, 3.074, 17.986], [9.856, 4.962, 18.258], [6.347, 1.866, 20.762], [1.031, 0.412, 19.102], [7.919, 8.839, 15.145], [4.596, 1.821, 22.719], [1.098, 1.826, 22.72], [0.503, 3.26, 18.467], [6.93, 3.707, 16.288], [9.847, 3.12, 22.347], [2.849, 9.841, 20.961], [1.287, 9.814, 17.255], [6.344, 3.117, 22.346], [10.29, 4.813, 16.358], [1.098, 7.074, 22.72], [9.851, 8.369, 22.348], [1.71, 4.221, 13.287], [2.848, 1.868, 20.761], [8.828, 6.476, 14.52], [4.597, 0.454, 21.246], [4.595, 5.703, 21.24], [8.58, 10.412, 16.027], [6.351, 7.115, 20.757], [4.843, 0.722, 18.834], [8.093, 1.822, 22.718], [9.982, 1.567, 18.588], [4.568, 5.614, 19.181], [4.366, 0.738, 16.769], [8.098, 7.072, 22.713], [1.097, 5.708, 21.244], [6.655, 1.68, 18.647], [1.094, 4.268, 22.773], [8.234, 0.61, 19.22], [0.015, 1.202, 16.662], [1.019, 5.79, 19.168], [4.596, 4.263, 22.768], [2.849, 6.498, 18.374], [0.267, 2.979, 14.127], [9.854, 1.871, 20.763], [2.848, 8.367, 22.346], [2.883, 1.894, 17.252], [2.664, 4.734, 17.409], [2.741, 0.587, 12.796], [6.906, 0.746, 16.83], [8.096, 4.264, 22.769], [9.651, 9.598, 17.663], [9.85, 9.841, 20.96], [1.65, 5.632, 14.66], [8.185, 5.941, 19.137], [6.347, 4.588, 20.954], [9.058, 8.028, 18.803], [7.214, 8.282, 18.253], [4.599, 7.07, 22.713], [2.846, 7.118, 20.76], [9.858, 7.12, 20.76], [2.794, 2.924, 11.532], [8.096, 5.703, 21.242], [2.004, 8.268, 18.144], [2.844, 4.591, 20.958], [8.097, 0.453, 21.247], [4.6, 9.511, 22.771], [8.096, 9.513, 22.772], [1.1, 9.517, 22.776], [6.164, 6.615, 18.182], [4.494, 6.996, 17.009], [8.174, 3.167, 14.868], [5.051, 2.829, 12.787], [1.3, 3.191, 16.241], [4.514, 6.303, 14.678], [3.01, 10.002, 16.013], [3.478, 3.284, 18.79], [5.495, 3.082, 17.715], [2.07, 9.35, 13.884], [2.935, 3.052, 14.557]]}, "structure_after_r2SCAN": {"cell_angstrom": [10.5, 10.5, 28.0], "elements": "Si Si Si O O Si O Si O O O O O Si O Si O Si O O O Si O O Si O O O O O Si Si Si O Si Si O Si O O O O Si O Si O O O O O Si Si O O O Si Si O O O Si O O Si O O O O O O O O O O Hf O Hf Hf Hf O O Hf O O O O O O Hf Hf O Hf Hf O O Hf Hf O O Hf Hf Hf O O O Hf O Hf O Hf Hf O O O O O Hf O O Hf O O O O O O O O O O Hf O O O O O Hf O O Hf O O O Hf O O O Dy Dy O Dy O Dy O", "tags": "0111111110000101010111011111001000110011111001111100000000010000100101112111222211211221122121221212212121112212111211221111212112112221212222211111111111", "positions_angstrom": [[6.223, 4.49, 6.592], [6.4, 4.519, 9.69], [8.467, 2.472, 10.8], [5.592, 4.077, 14.91], [8.523, 7.995, 12.516], [0.878, 5.825, 10.754], [0.9, 5.03, 9.358], [10.054, 8.045, 12.014], [0.595, 7.73, 13.212], [4.187, 0.811, 5.941], [7.568, 8.087, 6.043], [6.368, 3.982, 8.12], [7.666, 4.291, 5.844], [3.366, 7.52, 11.476], [9.73, 7.758, 7.524], [4.358, 3.743, 11.693], [4.166, 2.169, 8.136], [9.518, 2.179, 13.813], [9.373, 4.705, 7.778], [8.993, 2.352, 12.303], [1.732, 0.729, 10.379], [2.961, 1.218, 11.345], [4.89, 8.663, 6.396], [10.517, 9.494, 11.371], [7.994, 7.414, 13.971], [6.791, 6.064, 10.099], [6.469, 6.95, 13.939], [6.664, 9.098, 10.549], [3.679, 10.112, 8.235], [10.27, 10.38, 7.252], [7.273, 10.268, 9.538], [9.988, 9.17, 8.266], [6.169, 7.696, 6.852], [6.127, 0.39, 8.417], [6.189, 7.602, 10.025], [4.816, 2.793, 14.225], [9.416, 6.224, 5.495], [9.2, 7.764, 5.99], [9.692, 3.038, 9.923], [0.556, 4.806, 11.946], [0.98, 8.554, 15.521], [10.281, 7.014, 10.76], [1.307, 9.664, 10.372], [8.571, 9.499, 8.943], [10.389, 3.931, 8.791], [4.704, 7.439, 10.616], [7.847, 1.048, 10.342], [7.328, 3.592, 10.607], [2.391, 6.356, 10.952], [9.5, 0.603, 14.222], [9.216, 4.729, 6.148], [3.746, 9.859, 6.615], [6.428, 7.874, 8.476], [5.076, 3.48, 5.986], [2.205, 9.547, 6.074], [0.645, 10.102, 5.919], [0.906, 2.618, 6.249], [0.977, 9.071, 8.886], [0.717, 1.18, 5.447], [4.904, 4.228, 10.284], [3.995, 2.358, 6.515], [5.842, 6.102, 6.554], [2.51, 2.918, 6.123], [4.596, 0.791, 8.898], [4.34, 0.934, 10.487], [0.59, 2.769, 7.869], [10.373, 3.712, 5.572], [2.533, 8.893, 11.129], [10.183, 8.895, 5.224], [3.618, 7.653, 13.084], [5.369, 1.489, 14.978], [3.862, 4.921, 12.69], [10.257, 4.33, 20.764], [7.358, 5.364, 16.666], [0.292, 6.573, 15.208], [10.242, 6.755, 17.247], [1.508, 0.195, 21.057], [6.757, 8.103, 22.154], [3.253, 2.857, 22.156], [6.757, 9.577, 20.765], [8.592, 2.843, 17.836], [10.229, 4.732, 18.071], [6.757, 1.605, 20.571], [1.419, 0.191, 18.93], [8.239, 8.611, 15.07], [5.005, 1.56, 22.529], [1.507, 1.565, 22.529], [0.891, 3.034, 18.287], [7.211, 3.54, 16.14], [10.257, 2.859, 22.156], [3.258, 9.58, 20.77], [1.692, 9.611, 17.106], [6.754, 2.856, 22.156], [10.642, 4.598, 16.182], [1.507, 6.813, 22.53], [10.26, 8.108, 22.158], [1.903, 4.149, 13.179], [3.257, 1.607, 20.571], [9.054, 6.254, 14.399], [5.007, 0.193, 21.056], [5.005, 5.442, 21.049], [8.955, 10.188, 15.882], [6.76, 6.854, 20.567], [5.23, 0.467, 18.65], [8.503, 1.56, 22.527], [10.358, 1.349, 18.417], [4.972, 5.362, 19.0], [4.756, 0.507, 16.574], [8.508, 6.81, 22.523], [1.506, 5.446, 21.053], [7.045, 1.433, 18.457], [1.503, 4.007, 22.583], [8.622, 0.37, 19.036], [0.4, 0.982, 16.493], [1.413, 5.542, 18.985], [5.005, 4.001, 22.577], [3.237, 6.266, 18.211], [0.546, 2.805, 13.98], [10.263, 1.609, 20.572], [3.258, 8.106, 22.156], [3.254, 1.638, 17.077], [3.067, 4.514, 17.217], [2.853, 0.573, 12.787], [7.241, 0.49, 16.644], [8.505, 4.003, 22.578], [10.038, 9.393, 17.524], [10.259, 9.58, 20.769], [1.958, 5.58, 14.542], [8.582, 5.717, 18.972], [6.756, 4.327, 20.764], [9.47, 7.82, 18.654], [7.63, 8.089, 18.132], [5.008, 6.808, 22.523], [3.256, 6.857, 20.569], [10.268, 6.859, 20.57], [2.913, 2.899, 11.487], [8.506, 5.442, 21.052], [2.362, 8.029, 17.965], [3.254, 4.329, 20.768], [8.507, 0.192, 21.056], [5.009, 9.25, 22.581], [8.506, 9.252, 22.582], [1.509, 9.255, 22.586], [6.548, 6.444, 18.057], [4.864, 6.839, 16.904], [8.496, 2.937, 14.811], [5.238, 2.753, 12.636], [1.642, 2.942, 16.084], [4.66, 6.16, 14.598], [3.37, 9.783, 15.824], [3.848, 3.042, 18.602], [5.837, 2.821, 17.538], [2.248, 9.243, 13.762], [3.216, 2.982, 14.437]]}, "notes_on_the_results": {"known_limit": "Where our DFT code holds a lanthanide's 4f shell in the core, it uses pslibrary's PAW files with an added f projector. That projector was set by agreement with VASP, so a repeat in VASP isn't wholly independent. "}, "run_times": ["melt and quench of 2 cells with the learned potential PET-MAD, 64 runs (154 atoms): 2,453 to 8,651 s each on 4 vCPUs (AMD EPYC, Intel Xeon).", "r²SCAN relaxation in our DFT code, 128 runs (154 atoms): 119 to 1,497 s each on 16 vCPUs (AMD EPYC, Intel Xeon).", "HSE06 single point in our DFT code, 4 runs (154 atoms): 420 to 805 s each on 16 vCPUs (AMD EPYC, Intel Xeon)."]}